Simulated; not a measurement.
{"formula": "TiCuAu2", "space_group": "Pmmn", "property": "plasma frequency and Fermi velocity", "method": {"name": "r²SCAN", "program": "The DFT code and BoltzTraP2 26.3.1", "known_error": "In our tests on 28 metals, its plasma frequencies missed the measured ones by 13% in the median and were mostly too high, most of all in the magnets Fe and FeSn, at 1.7 and 2.6 times the measured."}, "notes": ["BoltzTraP2 interpolated the bands from 678 irreducible k-points. The sums over the Fermi surface are at 300 K, without spin–orbit coupling. The plasma frequency is Drude's, unscreened. All electrons are taken to have one mean free path λ, which isn't calculated. Correlations that make electrons heavier are left out."], "values": {"plasma_frequency_eV": 4.07, "rms_fermi_velocity_1e5_m_per_s": 4.05, "resistivity_times_mean_free_path_1e-16_ohm_m2": 13.1, "lowest_plasma_frequency_eV": 3.41, "highest_plasma_frequency_eV": 4.91, "resistivity_times_mean_free_path_along_best_axis_1e-16_ohm_m2": 9.03, "resistivity_times_mean_free_path_along_worst_axis_1e-16_ohm_m2": 18.1}, "structure": {"origin_choice": 2, "cell": {"a": 4.565, "b": 5.88, "c": 4.633}, "sites": [["Ti", "2a", 0.25, 0.25, 0.1713], ["Cu", "2b", 0.25, 0.75, 0.1793], ["Au", "4e", 0.25, 0.5034, 0.6873]], "relaxed_in": "r²SCAN", "starting_structure": "a calculated one from the Alexandria database"}, "ground_state": {"method": "r²SCAN", "program": "dft", "energy_above_hull_meV_per_atom": 60, "magnetic_order": "none"}, "notes_on_the_results": {"notes": ["The plasma frequency is 4.91 eV along b, 3.72 along c and 3.41 along a, with a root mean square of 4.07. On their own k-mesh, these sums have 0.60 states per eV and atom at the Fermi level.", "The resistivity times λ is 9.03 × 10⁻¹⁶ Ω m² along b, 15.7 along c and 18.1 along a, with a harmonic mean of 13.1."]}, "run_times": {"this_property": ["r²SCAN single point with band energies (8 atoms, 360 k-points, bands at 112 k-points): 19 s on 4 vCPUs (Intel Xeon).", "r²SCAN single point with band energies, 4 runs (8 atoms, 360 k-points): from 11 s (bands at 280 k-points) to 20 s (bands at 320 k-points) on 16 vCPUs (Intel Xeon), summing to 64 s.", "BoltzTraP2, band interpolation and Boltzmann transport, 3 runs (8 atoms, 6 bands): from 5 s (112 irreducible k-points) to 8 s (678 irreducible k-points) on 4 vCPUs (AMD EPYC), summing to 20 s.", "Together these used 20 vCPU-minutes."]}}